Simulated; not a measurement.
{"formula": "ScGaO3", "space_group": "Pnma", "property": "effective masses", "method": {"name": "r²SCAN without spin–orbit coupling or phonons, as the bare bands' conductivity masses, averaged over each edge's carriers at 300 K", "program": "The DFT code and BoltzTraP2 26.3.1", "known_error": "In our tests against HSE06 with spin–orbit coupling, r²SCAN's mean masses were 8% off for the electrons of 12 semiconductors and 13% off for the holes of nine, which were mostly too light."}, "notes": ["A carrier's mass is the harmonic mean over directions.", "The distance to the next band is the least at one k-point, among the states within 0.1 eV of the edge.", "A density-of-states mass gives the effective density of states at 300 K, and can lie under the conductivity mass where a band isn't parabolic.", "The remaining notes are on the crystal's structure and ground state.", "The gap in r²SCAN is typically 20 to 30% too narrow, by our tests."], "caution": "The crystal's structure or ground state is in some doubt; see the notes after the results.", "structure": {"cell": {"a": 5.335, "b": 7.483, "c": 5.013}, "sites": [["Sc", "4c", 0.0705, 0.25, 0.4746], ["Ga", "4a", 0, 0, 0], ["O", "4c", 0.4408, 0.25, 0.639], ["O", "8d", 0.1912, 0.5708, 0.6874]], "relaxed_in": "r²SCAN", "starting_structure": "a calculated one from the Materials Project"}, "values": {"electron_mass_mₑ": 2.0, "electron_masses_by_direction_mₑ": {"along c": 1.7, "along a": 2.0, "along b": 2.6}, "electron_density_of_states_mass_mₑ": 1.6, "effective_density_of_conduction_states_at_300_K_per_cm3": 4.9e+19, "conduction_bottom_at": "Γ", "distance_to_the_next_conduction_band_eV": 0.0, "hole_mass_mₑ": 2.4, "hole_masses_by_direction_mₑ": {"along b": 0.98, "along a": 6.0, "along c": 18}, "hole_density_of_states_mass_mₑ": 5.6, "effective_density_of_valence_states_at_300_K_per_cm3": 3.4e+20, "valence_top_at": "Γ", "distance_to_the_next_valence_band_eV": 0.0}, "ground_state": {"method": "r²SCAN", "program": "dft", "energy_above_hull_meV_per_atom": 56, "magnetic_order": "none"}, "notes_on_the_results": {"notes": ["The remaining notes are on the crystal's structure and ground state.", "The crystal lies 56 meV per atom above another structure of this formula, one from the Materials Project in space group P6_3cm."]}, "run_times": {"this_property": ["r²SCAN single point with band energies, 5 runs (20 atoms, 75 k-points): from 7 s (bands at 54 k-points) to 17 s (bands at 320 k-points) on 16 vCPUs (AMD EPYC), summing to 67 s.", "r²SCAN single point with band energies, 2 runs (20 atoms, 75 k-points): 9 s (bands at 1 k-point) and 16 s (bands at 27 k-points) on 4 vCPUs (AMD EPYC).", "BoltzTraP2, band interpolation and Boltzmann transport (20 atoms, 14 bands, 576 irreducible k-points): 38 s on 4 vCPUs (AMD EPYC).", "Together these used 22 vCPU-minutes."]}}